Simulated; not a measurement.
{"formula": "Ba2Ga7Si", "space_group": "P-4m2", "property": "orbital make-up of the electronic states", "method": {"name": "r²SCAN, with Löwdin's projections of the states", "program": "our DFT code", "known_error": "In our tests on 61 crystals, our DFT code and VASP agreed within 0.05 eV on a centre and 1 point on a share nine times in ten, but another choice of orbitals often changes a share by 10 to 60% of itself, and typically moves a centre by 0.1 eV, or by 0.3 for an early metal's d and 0.7 for a metal's p."}, "notes": ["Our DFT code projects the states on free atoms' orbitals, made orthogonal by Löwdin's method, and our own script averages over energy, so counts and shares are approximate.", "A shell's centre is the mean energy of the middle 80% of its filled states, over all its element's atoms, and its marks are the means around their 10% and 90% points. Its count includes its share of the bonds, so a formally empty shell has one too.", "Energies are from the Fermi level, and states are counted down to −17 eV. A shell may have gaps between its marks, so its centre is a mean and needn't be a level. Weight in a distant band can pull a mark far out, and the centre too.", "Densities of states are of both spins, and are converged to about 5%, except beside narrow peaks and in dips. Those at the Fermi level are averaged over about 0.1 eV, so beside a steep edge they take in its tail.", "The rest of the states lies in shells that aren't named, such as most elements' outer s, or in no orbital, as between the atoms. Most metals' empty p shells aren't projected on, so their neighbours' counts and shares take in part of that weight.", "The empty d shell of Ba is projected on for the shares, and not for the counts.", "The d shell of Ba is wide enough to take in part of the neighbours' states, so its weight at the Fermi level can be too high.", "These states are calculated without spin–orbit coupling, which would split Ba 5p."], "structure": {"cell": {"a": 4.58, "c": 10.582}, "sites": [["Ba", "2g", 0, 0.5, 0.252], ["Ga", "1a", 0, 0, 0], ["Ga", "1b", 0.5, 0.5, 0], ["Ga", "1c", 0.5, 0.5, 0.5], ["Ga", "2g", 0, 0.5, 0.6238], ["Ga", "2g", 0, 0.5, 0.8711], ["Si", "1d", 0, 0, 0.5]], "relaxed_in": "r²SCAN", "starting_structure": "a calculated one from the Alexandria database"}, "values": {"filled_shells": {"Ba 5p": {"electrons_per_atom": 5.9, "centre_eV": -13.81, "lower_mark_eV": -14.0, "upper_mark_eV": -12.4}, "Ga 4s": {"electrons_per_atom": 1.1, "centre_eV": -6.51, "lower_mark_eV": -9.8, "upper_mark_eV": -2.6}, "Ga 4p": {"electrons_per_atom": 2.3, "centre_eV": -3.42, "lower_mark_eV": -9.2, "upper_mark_eV": -0.8}, "Si 3p": {"electrons_per_atom": 2.8, "centre_eV": -3.35, "lower_mark_eV": -8.2, "upper_mark_eV": -0.9}}, "states_at_the_fermi_level_per_eV_per_atom": 0.24, "mean_states_per_eV_per_atom_in_ranges_from_the_fermi_level": {"−1.5 to 0 eV": 0.34, "−0.3 to 0 eV": 0.25, "0 to 0.3 eV": 0.24, "0 to 1.5 eV": 0.39}, "shares_at_the_fermi_level_percent": {"Ga 4p": 57, "Ba 5d": 14, "Ga 4s": 11, "Si 3p": 10, "the rest": 7}, "states_at_the_fermi_level_per_eV_per_atom_of_its_element": {"Ba 5d": 0.17, "Ga 4s": 0.038, "Ga 4p": 0.19, "Si 3p": 0.25}}, "ground_state": {"method": "r²SCAN", "program": "our DFT code", "energy_above_hull_meV_per_atom": 32, "magnetic_order": "none"}, "notes_on_the_results": {"notes": ["Within 1.5 eV of the Fermi level the density of states, per eV and atom and averaged over about 0.1 eV, is highest (0.57) at +1.20 eV. Within 1.5 eV of the Fermi level it is lowest (0.23) at −0.10 eV."]}, "run_times": {"this_property": ["Our DFT code, r²SCAN single point with density of states, 2 runs (10 atoms, 256 k-points, 1,372-point k-mesh for the density of states): 22 to 46 s each on 16 vCPUs.", "Of these, the runs added for the analysis of the shells (methods run: r²SCAN) used 5.9 vCPU-minutes.", "Of these, the runs added for the analysis of the Fermi level (methods run: r²SCAN) used 12 vCPU-minutes.", "A calculation may also rest on runs that weren't added for it."]}}